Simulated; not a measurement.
{"formula": "La2Au3Ga4Ge", "space_group": "P-4m2", "property": "optical response and colour of a metal", "method": {"name": "r²SCAN", "program": "dft", "known_error": "In our tests on 21 metals, its reflectance near 633 nm missed the measured one by 4 percentage points in the median, but by 19 to 28 in copper, TiN and AuAl₂, and in an earlier test by 38 in VN."}, "notes": ["The spectrum is that of independent particles, without local fields or spin–orbit coupling. The free electrons' damping isn't calculated, but taken as 0.1 eV. The transitions between bands are smeared by 0.1 eV, and their lifetimes, which would smooth peaks and dips, are left out.", "A reflectance is a flat surface's at normal incidence, and the colour is that of its mirror reflection in daylight. They and ε are means over polarisations. The film is free-standing and has that mean ε, and the sunlight is AM1.5G. The sphere is far smaller than the wavelength, and a value for a range is a mean over photon energy.", "r²SCAN puts the filled d bands of Au too high, so any transitions from them begin too low, in a true metal by some tenths of an eV. r²SCAN misplaces the f levels of La, so the transitions from or to them are unreliable.", "The lowest plasmon is taken as the first energy at which ε₁ rises through zero with an ε₂ under 2, or under 5 if that zero is sharp. The strongest peak of energy loss can lie far higher. Over 8 eV ε₁ often grazes zero, so the plasmon can be many eV wide, and another zero could have counted. Its energy hasn't been tested against measurement."], "values": {"unscreened_plasma_energy_of_free_electrons_eV": 4.42, "least_unscreened_plasma_energy_over_polarisations_eV": 2.97, "polarisation_of_plasmon_and_onset": "across c", "lowest_plasmon_eV": 12.94, "interband_onset_eV": null, "reflectance_percent": {"450 nm": 52, "550 nm": 56, "633 nm": 56, "650 nm": 57}, "permittivity_at_633_nm": {"ε1": -2.6, "ε2": 20}, "interband_ε2": {"0.5 eV": 76, "0.75 eV": 42, "1 eV": 39, "1.25 eV": 24, "1.5 eV": 22, "2 eV": 20, "3 eV": 14, "5 eV": 7.0}, "plasmonic_quality_−ε1/ε2_at_633_nm": 0.13, "colour_CIELAB": {"L*": 79, "a*": -1, "b*": 3, "C*": 3}, "sunlight_absorbed_by_an_opaque_piece_percent": 39, "daylight_through_a_10_nm_film_percent": 23, "width_of_hyperbolic_range_eV": 0.0, "absorption_of_a_small_sphere_in_water_um2_per_um3": {"400 to 700 nm": 15, "700 to 1350 nm": 5.4}, "mean_interband_ε2_from_800_to_2500_nm": 37}, "structure": {"cell": {"a": 4.466, "c": 10.422}, "sites": [["La", "2g", 0, 0.5, 0.2491], ["Au", "1a", 0, 0, 0], ["Au", "2g", 0, 0.5, 0.6277], ["Ga", "1c", 0.5, 0.5, 0.5], ["Ga", "1d", 0, 0, 0.5], ["Ga", "2g", 0, 0.5, 0.868], ["Ge", "1b", 0.5, 0.5, 0]], "relaxed_in": "r²SCAN", "starting_structure": "a calculated one from the Alexandria database"}, "ground_state": {"method": "r²SCAN", "program": "dft", "energy_above_hull_meV_per_atom": 12, "magnetic_order": "none"}, "notes_on_the_results": {"notes": ["The free electrons' plasma energy is 4.42 eV (5.0 across c and 3.0 along c). The plasmon is given for light polarised across c, where the crystal conducts best. With the transitions between bands, the lowest plasmon lies at 12.94 eV, where that polarisation's ε₁ rises through zero and ε₂, with the free electrons' part, is 0.81.", "For light polarised across c, the ε₂ of the transitions between bands is already over 1 at 0.3 eV, the lowest energy that is looked at, so no onset is given. A clear window, in which it stays under 1 just above the plasmon, is looked for only where the plasmon lies under 5 eV.", "At 633 nm, by axis, ε is −4.2 + 20i across c and 0.71 + 19i along c. Depending on the polarisation, it reflects 58% across c and 53% along c, a contrast of 5 points.", "The absorption of a small sphere of it in water has no strong, clear peak between 0.5 and 5 eV, but rises to 76 μm² per μm³ by 5 eV. The sphere's plasmon needs ε₁ near −3.5 and a small ε₂.", "From 1.44 eV to 2.15 eV, ε₁ is negative for one polarisation and positive for another, and that is the widest of several such stretches. But to count as hyperbolic it has to be larger in size than ε₂ in both, and no such range is 0.05 eV wide. Within that stretch it comes nearest at 1.64 eV, where ε is −3.7 + 24i across c and 1.4 + 22i along c."]}, "run_times": {"this_property": ["r²SCAN single point with independent-particle optics (10 atoms, 294 k-points, 147-point k-mesh for the optics, 158 bands, k·p interpolation between the k-points): 99 s on 4 vCPUs (AMD EPYC)."]}}